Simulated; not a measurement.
{"formula": "RbKSnSe2S", "space_group": "P-1", "property": "relaxed structure and formation energy", "method": {"name": "r²SCAN+rVV10", "program": "dft"}, "notes": ["A learned potential took the relaxation's first steps, and DFT finished it. No distortion of lower symmetry was looked for, except any that an order of spins or orbitals brings, so the crystal may be unstable against one.", "The values with spin–orbit coupling rest on a further run, with no atom moved. All the others leave it out.", "The hull is built from a list of measured and predicted phases of these elements, in the same method. Most of those were relaxed by a learned potential and then loosely by DFT, which in a few left the potential's cell as it was.", "A label such as Se1 counts that element's sites, in the structure's order.", "Our list of phases has no other structure of this formula, so none was compared.", "The gap in r²SCAN+rVV10 is typically 20 to 30% too narrow, by our tests."], "values": {"formation_energy_eV_per_atom": -1.077, "energy_above_hull_meV_per_atom": 1, "cohesive_energy_eV_per_atom": 3.36, "band_gap_eV": 2.32, "gap_is_direct": false, "least_direct_gap_eV": 2.41, "density_g_per_cm3": 3.61, "volume_Å3_per_atom": 33.24, "magnetic_order": "none", "formation_energy_with_spin_orbit_eV_per_atom": -1.075, "band_gap_with_spin_orbit_eV": 2.29, "least_direct_gap_with_spin_orbit_eV": 2.35, "dimensions_of_bonding": 3, "is_polar": false, "nearest_neighbours_Å": {"Sn–S": 2.47, "Sn–Se": 2.47, "K–Se": 3.25, "Rb–Se": 3.44}, "neighbours": {"Rb": "5 Se at 3.44 to 3.55 Å and 1 S at 3.54 Å [1 more S at 4.16 Å]", "K": "5 Se at 3.25 to 3.57 Å and 1 S at 3.31 Å [KSe₅S octahedron, angles 72 to 119°]", "Sn": "2 Se at 2.47 Å and 2 S at 2.47 and 2.49 Å [SnSe₂S₂ tetrahedron, angles 93 to 119°]", "Se1": "1 Sn at 2.47 Å, 3 K (1 at 3.36, 1 at 3.43 and 1 at 3.57 Å) and 2 Rb at 3.44 and 3.49 Å", "Se2": "1 Sn at 2.47 Å, 2 K at 3.25 and 3.35 Å and 3 Rb (1 at 3.46, 1 at 3.49 and 1 at 3.55 Å)", "S": "2 Sn at 2.47 and 2.49 Å (87° apart), 1 K at 3.31 Å and 1 Rb at 3.54 Å"}, "shortest_distances_of_other_pairs_Å": {"Sn–Sn": 3.41, "K–Sn": 3.83}, "lowest_mixture_of_other_formulas": [{"formula": "K2SnSe3", "space_group": "Cmce", "share_of_atoms": 0.5, "formation_energy_eV_per_atom": -1.053, "structure_is_by_analogy": true}, {"formula": "Rb2SnSeS2", "space_group": "P-1", "share_of_atoms": 0.5, "formation_energy_eV_per_atom": -1.104, "structure_is_from": "OQMD"}], "energy_above_that_mixture_meV_per_atom": 1}, "structure": {"cell": {"a": 6.935, "b": 7.73, "c": 8.515, "alpha": 76.69, "beta": 73.44, "gamma": 66.93}, "sites": [["Rb", "2i", 0.1527, 0.4526, 0.1847], ["K", "2i", 0.4001, 0.7999, 0.3742], ["Sn", "2i", 0.1433, 0.9379, 0.8101], ["Se", "2i", 0.136, 0.1861, 0.5683], ["Se", "2i", 0.3455, 0.6025, 0.7708], ["S", "2i", 0.2255, 0.0359, 0.035]], "relaxed_in": "r²SCAN+rVV10", "before_relaxation": {"source": "a calculated one from the Open Quantum Materials Database", "space_group": "P-1", "cell": {"a": 7.086, "b": 7.954, "c": 8.721, "alpha": 76.88, "beta": 72.7, "gamma": 66.71}, "sites": [["Rb", "2i", 0.1587, 0.4511, 0.1858], ["K", "2i", 0.4031, 0.8007, 0.3772], ["Sn", "2i", 0.1392, 0.9368, 0.8125], ["Se", "2i", 0.1309, 0.18, 0.5741], ["Se", "2i", 0.339, 0.6064, 0.7709], ["S", "2i", 0.2273, 0.0309, 0.0306]]}}, "notes_on_the_results": {"notes": ["Through its 2 Se and 2 S, Sn shares an edge with 1 Sn. That count leaves out Rb and K.", "The formation energy is relative to bcc Rb, bcc K, grey Sn, trigonal Se and orthorhombic S₈.", "No moments survive from a start with parallel spins.", "The band gap is indirect, from the zone-boundary point k = (0, 0, 0.5) to Γ. The least direct gap lies at Γ. Here k is in the reciprocal axes of the conventional cell."], "on_the_method": {"known_error": "On compounds with a large volume per atom in our tests, it missed measured formation enthalpies by 0.06 eV per atom and volumes by 1.7% on average. Its competing phases and elements may have used any of our builds. Put on one zero, their energies agreed within 0.13 meV per atom in nine of ten, but about one magnetic run in fifty ended in another state."}}, "run_times": {"relaxation_and_ground_state": ["The learned potential PET-MAD, first guess at the structure, which DFT may not use (12 atoms): 10 s on 4 vCPUs (Intel Xeon).", "r²SCAN+rVV10 single point, 2 runs (12 atoms): 16 s (120 k-points) and 17 s (36 k-points, spin-polarised) on 16 vCPUs (Intel Xeon).", "r²SCAN+rVV10 single point (12 atoms, 18 k-points): 21 s on 4 vCPUs (Intel Xeon).", "r²SCAN+rVV10 relaxation (12 atoms, 36 k-points, 6 steps): 20 s on 16 vCPUs (Intel Xeon).", "r²SCAN+rVV10 single point with band energies, 2 runs (12 atoms, 36 k-points): 13 s (bands at 22 k-points) and 38 s (bands at 116 k-points) on 16 vCPUs (Intel Xeon).", "r²SCAN+rVV10+SOC single point with band energies (12 atoms, 18 k-points, bands at 13 k-points): 35 s on 16 vCPUs (Intel Xeon).", "Together these used 39 vCPU-minutes."]}}